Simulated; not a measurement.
{"formula": "SrZrO3", "space_group": "Pnma", "property": "relaxed structure and ground state", "method": {"name": "r²SCAN+rVV10", "program": "dft", "in_general": "The crystal is relaxed with density functional theory in a plane-wave PAW code, using r²SCAN+rVV10, with spin. That is r²SCAN, a meta-GGA functional, with the nonlocal rVV10 term for dispersion forces. DFT starts from a learned potential's guess (PET-MAD or PET-OMat) where that lies near the starting structure, and from the starting structure too where the guess goes far. A few collinear magnetic orders are tried wherever a moment survives, and the relaxation keeps the starting symmetry unless such an order lowers it. All this is at 0 K, for perfectly ordered crystals, without zero-point energy, spin–orbit coupling or a Hubbard U."}, "values": {"volume_Å3_per_atom": 13.77, "density_g_per_cm3": 5.47, "formation_energy_eV_per_atom": -3.654, "cohesive_energy_eV_per_atom": 6.95, "band_gap_eV": 4.29, "least_direct_gap_eV": 4.32, "magnetic_order": "none"}, "structure": {"cell": {"a": 5.823, "b": 8.187, "c": 5.779}, "sites": [["Sr", "4c", 0.0311, 0.25, 0.4933], ["Zr", "4a", 0, 0, 0], ["O", "4c", 0.481, 0.25, 0.5753], ["O", "8d", 0.2139, 0.5397, 0.7136]], "relaxed_in": "r²SCAN+rVV10", "starting_structure": "a measured one from the Crystallography Open Database", "before_relaxation": {"space_group": "Pnma", "cell": {"a": 5.811, "b": 8.196, "c": 5.791}, "sites": [["Sr", "4c", 0.0242, 0.25, 0.496], ["Zr", "4a", 0, 0, 0], ["O", "4c", 0.488, 0.25, 0.589], ["O", "8d", 0.208, 0.525, 0.7197]]}}, "measured": ["Measured at an unlisted temperature: a = 5.811 Å, b = 8.196 Å and c = 5.791 Å (Cavalcante et al., Solid State Sciences 9, 1020, 2007; COD 1528398). The relaxed volume is 0.1% smaller. In the measured cell, the relaxed fractional coordinates put every atom within 0.13 Å of its measured place."], "notes_on_the_results": {"notes": ["Relaxed SrZrO₃: space group Pnma, 20 atoms in the primitive cell, 13.77 Å³ per atom, 5.47 g/cm³", "Neighbours: Sr has 10 O at 2.51 to 3.30 Å [2 more O at 3.45 Å]. Zr has 6 O at 2.10 Å [ZrO₆ octahedron]. O1 has 2 Zr at 2.10 Å (155° apart) and 4 Sr (2 at 2.51 to 2.66 and 2 at 3.24 to 3.30 Å). O2 has 2 Zr at 2.10 Å (156° apart) and 3 Sr (1 at 2.54, 1 at 2.79 and 1 at 2.89 Å). The shortest Sr–Zr distance is 3.41 Å.", "Formation energy: −3.654 eV per atom, from fcc Sr (space group Fm-3m, ferromagnetic in r²SCAN+rVV10, unlike the real metal; the moments lower it by about 8 meV per atom), ω-Zr (space group P6/mmm, lower in r²SCAN+rVV10 than its usual form) and O₂ molecules.", "Magnetism: no moments survive from a start with parallel spins.", "Band gap (r²SCAN+rVV10): 4.29 eV, indirect, from a point near k = (0, 0.08, 0.13) to Γ. At their nearest, the two edges' k-points lie 0.15 Å⁻¹ apart. The least direct gap is 4.32 eV, at Γ. Here k is in the reciprocal axes of the conventional cell."]}, "run_times": {"this_calculation": ["r²SCAN+rVV10 single point, 2 runs (20 atoms): 12 s (36 k-points, spin-polarised) and 12 s (150 k-points) on 4 vCPUs (AMD EPYC 9R45).", "r²SCAN+rVV10 relaxation (20 atoms, 36 k-points, 5 steps): 16 s on 4 vCPUs (Intel Xeon 6975P-C).", "r²SCAN+rVV10 single point with band energies, 3 runs (20 atoms, 36 k-points): from 12 s (bands at 33 k-points) to 25 s (bands at 72 k-points) on 4 vCPUs, summing to 55 s.", "Together these used 6.3 vCPU-minutes."]}}